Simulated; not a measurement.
{"formula": "Os", "space_group": "P6_3/mmc", "property": "a first look at the mean thermal expansion and, from orthorhombic up, each axis's", "method": {"name": "quasi-harmonic phonons in a learned potential, starting from the crystal as relaxed in r²SCAN", "program": "the learned potential PET-OMat", "settings": {"potential": "PET-OMat"}, "run_in": "PET-OMat", "by_quantity": ["bulk modulus: PET-OMat, Reuss's bound at 300 K, on a structure that the potential relaxed and DFT didn't", "Grüneisen parameter: PET-OMat, quasi-harmonic to first order, on a structure that the potential relaxed and DFT didn't, at 300 K", "heat capacity: PET-OMat, quasi-harmonic to first order, at constant pressure, on a structure that the potential relaxed and DFT didn't, at 300 K", "linear thermal expansion: PET-OMat, quasi-harmonic to first order, on a structure that the potential relaxed and DFT didn't, at 300 K; a mean over directions", "mean linear thermal expansion: PET-OMat, quasi-harmonic to first order, on a structure that the potential relaxed and DFT didn't; a mean over directions"], "in_general": "The potential, not DFT, relaxes the crystal, whose phonons are calculated with it pulled and pushed. Grüneisen's relation gives the expansion, at the volume of 0 K. A potential's phonons can change erratically with strain. Which axis expands most is often wrong. The potential gives the forces and stresses. Our own scripts relax the crystal and take its compliance and force constants by finite differences, phonopy interpolates those, and the scripts sum over the modes.", "caveats": ["This first-order formula was chosen here over the full quasi-harmonic one because it matched measured expansions better, and this crystal may have been among those compared."]}, "values": {"mean_linear_thermal_expansion_at_300_K_by_a_learned_potential_in_10⁻⁶/K": 5.2, "mean_linear_thermal_expansion_from_300_to_1000_K_by_a_learned_potential_in_10⁻⁶/K": 5.4, "mean_Grüneisen_parameter_at_300_K_by_a_learned_potential": 2.19, "thermal_pressure_coefficient_at_300_K_by_a_learned_potential_in_MPa/K": 6.0, "Reuss_bulk_modulus_at_300_K_by_a_learned_potential_in_GPa": "375.9 (and 386.5 at 0 K without vibrations)", "heat_capacity_at_constant_pressure_at_300_K_by_a_learned_potential_in_J/(K·mol_of_atoms)": 24.0, "thermal_expansion_along_a_at_300_K_by_a_learned_potential_in_10⁻⁶/K": 4.4, "thermal_expansion_along_b_at_300_K_by_a_learned_potential_in_10⁻⁶/K": 4.4, "thermal_expansion_along_c_at_300_K_by_a_learned_potential_in_10⁻⁶/K": 6.9}, "structure": {"cell": {"a": 2.738, "c": 4.316}, "sites": [["Os", "2c", "1/3", "2/3", 0.25]], "relaxed_in": "r²SCAN", "starting_structure": "a measured one from the Crystallography Open Database"}, "notes_on_the_results": {"notes": ["Thermal expansion, quasi-harmonic to first order, in the learned potential PET-OMat, which learned PBE. The potential itself relaxed the crystal, to 14.36 Å³ per atom, and every value here is for that structure, which DFT didn't relax. The phonons are on a dense mesh, with the crystal pulled and pushed a little. The axes are those of its cell in P6_3/mmc, with a = 2.76 and c = 4.35 Å. The values along them are very unsure: the length of our pulls alone can part two equivalent directions by 10 × 10⁻⁶/K, as it did when hcp Zr was treated as orthorhombic. It leaves out electrons, spins, defects, melting and other changes of phase, and any anharmonicity beyond the modes' shift with strain.", "At 300 K the mean linear coefficient is 5.2 × 10⁻⁶/K: 4.4 across c and 6.9 along c. The mean coefficient is 3.6 at 100 K, 4.9 at 200 K, 5.3 at 400 K, 5.4 at 500 K, 5.4 at 700 K, 5.5 at 1000 K and 5.5 at 1300 K, and averages 5.4 from 300 to 1000 K. The modes and the stiffness are kept as at 0 K, so a real crystal's coefficient usually rises further when hot.", "At 300 K the coefficient is the mean Grüneisen parameter, 2.19, times the heat capacity, 2.74 J/(K cm³), over three times the bulk modulus, 382.7 GPa by Reuss's bound, all at the volume that zero-point motion gives at 0 K. The first two multiply to the thermal pressure coefficient, by which the pressure rises at fixed volume: 6.00 MPa/K.", "The lowest third of the modes, at 121 cm⁻¹ on average, have a Grüneisen parameter of 1.97, and add 1.6 × 10⁻⁶/K to the mean coefficient. For the middle third (160 cm⁻¹) those are 2.21 and 1.8, and for the highest (192 cm⁻¹) 2.40 and 1.9.", "If the cell were held, the thermal pressure would grow by 5.45 across c and 7.30 along c, in MPa/K. The compliances that turn that into strain, at the volume of 0 K, are S₁₁ + S₁₂ = 1.26, S₁₃ = −0.34 and S₃₃ = 1.46 per TPa.", "Zero-point motion changes the static crystal's volume by +0.19%, and warming to 300 K by a further +0.33%. That takes the bulk modulus from the static crystal's 386.5 GPa to 375.9. The heat capacity at 300 K is 23.7 J/(K·mol of atoms) at constant volume, and 24.0 at constant pressure."], "on_the_method": {"caveats": ["The phonons are on a dense mesh, with the crystal pulled and pushed a little. The axes are those of its cell in P6_3/mmc, with a = 2.76 and c = 4.35 Å. The values along them are very unsure: the length of our pulls alone can part two equivalent directions by 10 × 10⁻⁶/K, as it did when hcp Zr was treated as orthorhombic. It leaves out electrons, spins, defects, melting and other changes of phase, and any anharmonicity beyond the modes' shift with strain."]}}, "run_times": {"this_calculation": ["The learned potential PET-OMat, relaxation (2 atoms): 8 s on 4 vCPUs (AMD EPYC).", "The learned potential PET-OMat, relaxation, and quasi-harmonic phonons in supercells (2-atom unit cell): 27 s on 4 vCPUs (AMD EPYC).", "Together these used 2.3 vCPU-minutes."]}}